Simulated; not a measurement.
{"formula": "Zr(PO4)F", "space_group": "C2/c", "property": "spin–orbit splittings at the band edges", "method": {"name": "r²SCAN with spin–orbit coupling", "program": "dft", "known_error": "In our tests on 11 semiconductors with no atom heavier than tellurium, r²SCAN's split-off energies were typically 5% under the measured ones (in Carrier and Wei, arXiv:cond-mat/0403409), while its gaps are usually too narrow, and its spin splittings have had only one test against measurement (Sakano et al., arXiv:1205.3005)."}, "notes": ["The bands, and so the gap, were made self-consistent with spin–orbit coupling, with no atom moved.", "The crystal has an inversion, which with time reversal keeps every level twofold, so no band's spins are split.", "Coordinates of k are in the reciprocal axes of the conventional cell.", "The remaining notes are on the crystal's structure and ground state.", "The gap in r²SCAN is typically 20 to 30% too narrow, by our tests."], "values": {"r²SCAN_gap_without_the_coupling_eV": 4.92, "r²SCAN_gap_with_the_coupling_eV": 4.92, "valence_top_at": "near k = (0, 0, 0.25)", "conduction_bottom_at": "zone-boundary point k = (0.5, 0.5, −0.5)", "valence_spin_splitting_meV": 0, "valence_spin_splitting_coefficient_α_eV_Å": 0, "conduction_spin_splitting_meV": 0, "conduction_spin_splitting_coefficient_α_eV_Å": 0}, "structure": {"cell": {"a": 7.717, "b": 7.373, "c": 7.715, "beta": 117.81}, "sites": [["Zr", "4c", 0.25, 0.25, 0], ["P", "4e", 0, 0.1303, 0.25], ["O", "8f", 0.0978, 0.2494, 0.1585], ["O", "8f", 0.1553, 0.0084, 0.408], ["F", "4e", 0, 0.6632, 0.25]], "relaxed_in": "r²SCAN", "starting_structure": "a guess, made by putting other elements into another crystal's structure, and relaxing or resizing it with learned potentials"}, "ground_state": {"method": "r²SCAN", "program": "dft", "energy_above_hull_meV_per_atom": 7, "magnetic_order": "none"}, "notes_on_the_results": {"notes": ["Without the coupling, neither edge is a threefold level that lies clear of the other bands, so no split-off energy is given."]}, "run_times": {"this_property": ["r²SCAN+SOC single point with band energies (14 atoms, 45 k-points, with a search for the band edges over many further k-points): 13 s on 16 vCPUs (AMD EPYC)."]}}